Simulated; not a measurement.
{"formula": "RbTl2UTe4", "space_group": "P2/m", "property": "band gap", "method": {"name": "HSE06, without phonons or spin–orbit coupling", "program": "dft", "known_error": "In our tests HSE06 left no gap in two magnets that are measured to have one of about 1 eV or more."}, "notes": ["The calculation keeps the crystal's symmetry, so it could miss a gap that needs orbitals or charges to order, or atoms to pair.", "The remaining notes are on the crystal's structure and ground state.", "A partly filled 5f shell has several states in r²SCAN, and a calculation can end in one that is up to 0.1 eV per atom above the lowest, with another gap and another ranking of the magnetic orders. In our tests, r²SCAN's volumes for metals with moments on uranium ran from 4% too small to 7% too large.", "DFT can miss strong correlation in the 5f bands of uranium, so the real states at the Fermi level may be quite different.", "r²SCAN+rVV10 can give a metal moments that are too large, or that the real one lacks, and can choose the wrong order."], "caution": "The crystal's structure or ground state is in some doubt; see the notes after the results.", "structure": {"cell": {"a": 8.04, "b": 4.51, "c": 8.585, "beta": 107.57}, "sites": [["Rb", "1a", 0, 0, 0], ["Tl", "1e", 0.5, 0.5, 0], ["Tl", "1g", 0.5, 0, 0.5], ["U", "1f", 0, 0.5, 0.5], ["Te", "2m", 0.2256, 0, 0.7089], ["Te", "2n", 0.2451, 0.5, 0.2959]], "relaxed_in": "r²SCAN+rVV10", "starting_structure": "a calculated one from the Alexandria database"}, "values": {"band_gap_eV": 0.0}, "ground_state": {"method": "r²SCAN+rVV10", "program": "dft", "energy_above_hull_meV_per_atom": 81, "band_gap_eV": 0.0, "band_gap_with_spin_orbit_eV": 0.0, "magnetic_order": "antiferromagnetic"}, "notes_on_the_results": {"notes": ["The remaining notes are on the crystal's structure and ground state.", "The ground state's moments on uranium are the spins alone, without the orbital moments that spin–orbit coupling brings. The real moments on uranium, and their order, may be quite different, and in many such metals they vanish."]}, "run_times": {"this_property": ["HSE06 single point with band energies (16 atoms, 30 k-points, bands at 9 k-points, spin-polarised): 79 min on 32 vCPUs (Intel Xeon).", "PBEsol+U single point, 3 runs (16 atoms, 6 k-points, spin-polarised): 45 s to 7.3 min each on 4 vCPUs (Intel Xeon), summing to 9.6 min.", "PBEsol+U search for the lowest filling of the orbitals (16 atoms, 6 k-points, spin-polarised, light settings): 16 min on 4 vCPUs (Intel Xeon).", "HSE06 single point with band energies, with its SCF unconverged, 2 runs (16 atoms, 30 k-points, bands at 9 k-points, spin-polarised): 7.5 to 11 min each on 32 vCPUs (Intel Xeon).", "Together these used 53 vCPU-hours."]}}